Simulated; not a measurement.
{"formula": "V4GaPN2", "space_group": "P-6m2", "property": "orbital make-up of the electronic states", "method": {"name": "r²SCAN, with Löwdin's projections of the states", "program": "our DFT code", "known_error": "In our tests on 61 crystals, our DFT code and VASP agreed within 0.05 eV on a centre and 1 point on a share nine times in ten, but another choice of orbitals often changes a share by 10 to 60% of itself, and typically moves a centre by 0.1 eV, or by 0.3 for an early metal's d and 0.7 for a metal's p."}, "notes": ["Our DFT code projects the states on free atoms' orbitals, made orthogonal by Löwdin's method, and our own script averages over energy, so counts and shares are approximate.", "A shell's centre is the mean energy of the middle 80% of its filled states, over all its element's atoms, and its marks are the means around their 10% and 90% points. Its count includes its share of the bonds, so a formally empty shell has one too.", "What a shell has below the lowest energy that is counted, as in the 2s bands of N, O and F, is left out, so its count can be short.", "Energies are from the Fermi level, and states are counted down to −12 eV, or −17 for Ga 4s. A shell may have gaps between its marks, so its centre is a mean and needn't be a level. Weight in a distant band can pull a mark far out, and the centre too.", "Densities of states are of both spins, and are converged to about 5%, except beside narrow peaks and in dips. Those at the Fermi level are averaged over about 0.1 eV, so beside a steep edge they take in its tail.", "The rest of the states lies in shells that aren't named, such as most elements' outer s, or in no orbital, as between the atoms. Most metals' empty p shells aren't projected on, so their neighbours' counts and shares take in part of that weight.", "The remaining notes are on the crystal's structure and ground state.", "r²SCAN can give a metal moments that are too large, or that the real one lacks, and can choose the wrong order."], "caution": "The crystal's structure or ground state is in some doubt; see the notes after the results.", "values": {"filled_shells": {"V 3d": {"electrons_per_atom": 3.8, "centre_eV": -2.82, "lower_mark_eV": -6.7, "upper_mark_eV": -0.4}, "Ga 4s": {"electrons_per_atom": 1.2, "centre_eV": -6.63, "lower_mark_eV": -9.7, "upper_mark_eV": -3.3}, "Ga 4p": {"electrons_per_atom": 2.3, "centre_eV": -3.43, "lower_mark_eV": -7.9, "upper_mark_eV": -1.4}, "P 3p": {"electrons_per_atom": 3.5, "centre_eV": -4.73, "lower_mark_eV": -7.3, "upper_mark_eV": -1.9}, "N 2p": {"electrons_per_atom": 4.1, "centre_eV": -6.48, "lower_mark_eV": -7.8, "upper_mark_eV": -5.1}}, "states_at_the_fermi_level_per_eV_per_atom": 0.61, "mean_states_per_eV_per_atom_in_ranges_from_the_fermi_level": {"−1.5 to 0 eV": 0.47, "−0.3 to 0 eV": 0.6, "0 to 0.3 eV": 0.57, "0 to 1.5 eV": 0.95}, "shares_at_the_fermi_level_percent": {"V 3d": 89, "N 2p": 3, "Ga 4p": 2, "P 3p": 2, "Ga 4s": 1, "the rest": 3}, "states_at_the_fermi_level_per_eV_per_atom_of_its_element": {"V 3d": 1.1, "Ga 4s": 0.04, "Ga 4p": 0.12, "P 3p": 0.079, "N 2p": 0.077}}, "structure": {"cell": {"a": 2.974, "c": 11.824}, "sites": [["V", "2g", 0, 0, 0.3585], ["V", "2h", "1/3", "2/3", 0.1787], ["Ga", "1a", 0, 0, 0], ["P", "1d", "1/3", "2/3", 0.5], ["N", "2i", "2/3", "1/3", 0.2635]], "relaxed_in": "r²SCAN", "starting_structure": "a calculated one from the Open Quantum Materials Database"}, "ground_state": {"method": "r²SCAN", "program": "our DFT code", "energy_above_hull_meV_per_atom": 101, "magnetic_order": "antiferromagnetic"}, "notes_on_the_results": {"notes": ["Within 1.5 eV of the Fermi level the density of states, per eV and atom and averaged over about 0.1 eV, is highest (1.29) at +1.05 eV. Within 1.5 eV of the Fermi level it is lowest (0.23) at −1.05 eV.", "The remaining notes are on the crystal's structure and ground state.", "In its magnetic order, a distortion shifts atoms by up to 0.01 Å, which is averaged out in the structure that is given."]}, "run_times": {"this_property": ["Our DFT code, r²SCAN single point with density of states (16 atoms, 252 k-points, 1,716-point k-mesh for the density of states, spin-polarised): 3.4 min on 16 vCPUs (Intel Xeon)."]}}